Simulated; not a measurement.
{"formula": "Ca2CuO3", "space_group": "Immm", "property": "sound speeds, the Debye temperature, and rough estimates of the thermal conductivity", "method": {"name": "Christoffel's equation for sound, starting from the crystal as relaxed in r²SCAN", "program": "dft", "run_in": "r²SCAN", "by_quantity": ["Debye temperature, longitudinal speed of sound, transverse speed of sound: r²SCAN, from the elastic constants"], "in_general": "The elastic constants, from strained cells in the ground state's own method, give the speeds and the Debye temperature. Cahill's model gives the conductivity of a glass, and Slack's formula a rough one for the crystal, with no scattering calculated and the anharmonicity guessed from Poisson's ratio. In our test on 51 measured crystals, with r²SCAN's elastic constants, Slack's was typically off by a factor of 2.6, either way. The ground state's own program gives the stresses. Our own scripts fit the elastic constants to them, and apply the published formulas."}, "values": {"longitudinal_sound_speed_of_a_polycrystal_in_km/s": 7.17, "shear_sound_speed_of_a_polycrystal_in_km/s": 4.07, "Debye_mean_of_the_sound_speeds_in_km/s": 4.44, "highest_sound_speed_in_any_direction_in_km/s": 8.55, "lowest_sound_speed_in_any_direction_in_km/s": 3.17, "acoustic_impedance_of_a_polycrystal_in_MRayl": 30.7, "Debye_temperature_from_the_elastic_constants_in_K": 571, "least_lattice_thermal_conductivity_at_300_K_by_Cahill's_model_in_W/(m_K)": 1.27, "lattice_thermal_conductivity_at_300_K_by_Slack's_formula_in_W/(m_K)": 18.2}, "structure": {"cell": {"a": 3.248, "b": 3.774, "c": 12.142}, "sites": [["Ca", "4i", 0, 0, 0.3504], ["Cu", "2a", 0, 0, 0], ["O", "2d", 0.5, 0, 0.5], ["O", "4i", 0, 0, 0.1604]], "relaxed_in": "r²SCAN", "starting_structure": "a measured one from the Crystallography Open Database"}, "notes_on_the_results": {"notes": ["Sound, from the elastic constants by the DFT code's r²SCAN: in a polycrystal 7.17 km/s lengthwise and 4.07 in shear, from a bulk modulus of 125 GPa, a shear modulus of 71.0 GPa and a density of 4.28 g/cm³. Its acoustic impedance is 30.7 MRayl.", "The three waves' speeds in km/s are 6.70, 3.36 and 3.17 along a; 8.12, 5.12 and 3.17 along b; 8.02, 5.12 and 3.36 along c. Over all directions they range from 3.17 to 8.55.", "Debye temperature: 571 K, from a mean speed of 4.44 km/s, which is over the single crystal's directions and weights the slowest waves most.", "Cahill's model gives 1.27 W/(m K) at 300 K for the conductivity that its lattice would have as a glass, which is roughly the least that it could have.", "Slack's formula gives 18 W/(m K) at 300 K, for 6 atoms in the primitive cell and a Grüneisen parameter of 1.56, which is only guessed from Poisson's ratio, 0.26. No scattering of phonons was calculated."]}, "run_times": {"this_calculation": ["r²SCAN relaxation in a fixed cell for the elastic constants, 6 runs (12 atoms, 135 k-points, spin-polarised): from 11 s (1 step) to 31 s (4 steps) on 4 vCPUs, summing to 2.3 min.", "r²SCAN relaxation in a fixed cell for the elastic constants, 2 runs (12 atoms, 135 k-points, spin-polarised, 4 steps): 8 to 14 s each on 16 vCPUs (AMD EPYC).", "r²SCAN relaxation in a fixed cell for the elastic constants (12 atoms, 135 k-points, spin-polarised, 4 steps): 4 s on one H100 GPU.", "Together these used 15 vCPU-minutes and 4 s of an H100."]}}